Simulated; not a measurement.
{"material": "amorphous Zr₈₀Mg₁₂Sr₈ oxynitride with 17% N", "nominal_atomic_percent": {"Mg": 4.51, "N": 10.61, "O": 51.79, "Sr": 3.01, "Zr": 30.09}, "how_its_cells_were_made": "The learned potential PET-MAD-S 1.6 cooled 6 melts of about 98 atoms (starting temperature 3700 to 4300 K) at 88 to 730 K/ps, with its pressure corrected to DFT's, to 45% of their starting temperature, and then to 300 K in a few ps. VASP, in r²SCAN+rVV10 without spin, then relaxed each glass's atoms and volume at 0 K. Springs kept the hot anions from pairing. So fast a quench leaves more disorder than a real glass has, and the composition may really crystallise or unmix.", "cells": 6, "density": {"method": "The volume that VASP's r²SCAN+rVV10 gave after the learned potential's quench.", "known_error": "It was 4% from the measured density (root mean square) in 45 oxide glasses and dense films.", "g_per_cm3": 5.18}, "thermal_conductivity": {"method": "Calculated by the harmonic theory of Allen and Feldman, in r²SCAN+rVV10 without spin, by our plane-wave PAW DFT code. That relaxed each cell's atoms again at its volume, to 0.003 eV/Å, and found its force constants by perturbation theory, at 500 eV and Γ. They were interpolated to 4×4×4 wavevectors, with the long-ranged forces of the Born charges. A mode's diffusivity sums its couplings to the others by the heat flux, and we gave that sum's delta function a Gaussian's standard deviation of 1.1 to 1.2 meV, which is four spacings of the lower half of the modes. The modes have Bose–Einstein statistics, and the structure is frozen at every temperature. Anharmonicity, the long free paths of sound waves, any electrons' heat and a film's interfaces are left out.", "known_error": "It usually reads low, and it failed its check on films. For about 55 bulk oxide glasses at room temperature, it gave a median 0.8 of the measured value, and 0.65 to 1.1 for eight in ten. About a quarter of those were measured as diffusivities, which we multiplied by our own heat capacities. For 19 oxide and nitride films the median was 0.8 too, but that range was 0.5 to 1.6, and it predicted the changes between one laboratory's films no better than assuming none. In–Zn and In–Ga–Zn oxides read 0.45 to 0.75, and no oxide of Hf or Zr could be checked. Other temperatures are nearly unchecked, and the cold values can be much lower still, as Si₃N₄'s was at 100 K.", "numerical_tests": "In tests on three to fourteen oxide cells each, other k-points, a higher cutoff or HSE06 moved the value at 300 K by under 2%. Twice the atoms moved Al₂O₃'s by 2%, and SiO₂'s by −1 ± 8%. VASP's force constants, with our own sum, agreed within 3% in two cells.", "cautions": ["Some of these results are doubtful; see the notes after them."], "at_300_k_w_per_m_k": 0.947, "its_standard_error_over_the_cells": 0.02, "by_cell_at_300_k_w_per_m_k": {"1": 0.881, "2": 0.978, "3": 0.909, "4": 0.976, "5": 0.964, "6": 0.976}, "thermal_diffusivity_at_300_k_mm2_per_s": 0.393, "by_temperature_w_per_m_k": {"100 K": 0.465, "150 K": 0.655, "200 K": 0.789, "250 K": 0.882, "300 K": 0.947, "400 K": 1.03, "500 K": 1.07, "600 K": 1.09}, "notes_on_the_results": {"cautions": ["In cell 6, the Bragg reflections are near or over our limit for a glass, so there may be some crystalline order."]}}, "minimum_thermal_conductivity": {"method": "Cahill and Pohl's formula, for comparison, with the speeds of sound from Voigt's averages of VASP's r²SCAN+rVV10 elastic constants. For those a learned potential proposed how the ions follow a strain.", "known_error": "For about 75 oxides and nitrides, the value at 300 K was a median 1.0 times the measured one, and 0.7 to 1.6 for eight in ten. Such cells' Young's moduli average about a fifth under the measured ones, so the speeds are probably a tenth low.", "longitudinal_and_transverse_speeds_km_per_s": [5.75, 3.04], "at_300_k_w_per_m_k": 1.0, "at_high_temperature_w_per_m_k": 1.2}, "thermodynamics": {"method": "Our harmonic sums over the same r²SCAN+rVV10 modes of our DFT code, at constant volume.", "known_error": "They weren't checked against measurements. They leave out anharmonicity, expansion, the glass transition and the configurational entropy.", "heat_capacity_j_per_g_k": {"100 K": 0.183, "150 K": 0.285, "200 K": 0.365, "250 K": 0.424, "300 K": 0.466, "400 K": 0.518, "500 K": 0.547, "600 K": 0.565}, "vibrational_entropy_at_300_k_j_per_k_and_mole_of_atoms": 19.3, "zero_point_energy_mev_per_atom": 67.1}, "vibrations": {"method": "Our sums over the same harmonic r²SCAN+rVV10 modes and Allen–Feldman diffusivities of our DFT code, with the cells pooled. A participation ratio is 1 where all atoms share a mode's energy equally.", "known_error": "They weren't checked against measurements. In four cells of various glasses, VASP's wavenumbers agreed within about 5 cm⁻¹ (root mean square). So small a cell describes the lowest band poorly, and overstates a localised mode's participation ratio.", "columns": ["per cent of the modes", "their mean diffusivity in mm²/s", "per cent of the conductivity at 300 K", "their mean participation ratio at Γ", "per cent of the infrared intensity at Γ, by the Born charges of every cell"], "by_wavenumber_per_cm": {"0 to 50": [1.2, 1.126, 4.6, 0.19, 0.2], "50 to 100": [5.9, 0.622, 12.1, 0.24, 0.8], "100 to 150": [9.0, 0.515, 14.9, 0.3, 1.8], "150 to 200": [9.4, 0.463, 13.7, 0.36, 3.6], "200 to 250": [8.9, 0.408, 11.0, 0.41, 5.7], "250 to 300": [8.4, 0.351, 8.5, 0.42, 10.2], "300 to 350": [8.5, 0.311, 7.2, 0.41, 12.8], "350 to 400": [8.0, 0.314, 6.4, 0.39, 16.6], "400 to 450": [7.6, 0.318, 5.8, 0.37, 14.4], "450 to 500": [7.7, 0.308, 5.2, 0.36, 12.4], "500 to 550": [7.0, 0.274, 3.9, 0.32, 9.0], "550 to 600": [5.7, 0.256, 2.7, 0.3, 4.8], "600 to 650": [3.1, 0.213, 1.1, 0.24, 2.3], "650 to 700": [3.5, 0.27, 1.4, 0.27, 1.8], "700 to 750": [3.4, 0.223, 1.0, 0.19, 1.5], "750 to 800": [2.0, 0.211, 0.5, 0.13, 1.4], "800 to 850": [0.8, 0.075, 0.1, 0.04, 0.6], "850 to 900": [0.1, 0.107, 0.0, 0.02, 0.1]}}, "dielectric_response": {"method": "Perturbation theory in r²SCAN+rVV10 by our DFT code, on a shifted 2×2×2 mesh, with the ions' part from the harmonic modes at Γ. One soft mode can dominate that part in a cell, so these are medians over every cell.", "known_error": "These weren't themselves checked against measurements. In 356 oxide cells both constants were a median 2% above those of a method in VASP, whose static constant erred by about 25% against measured oxides. That one was 1.6 to 1.8 times too high for five of nine films with much La or Zr, and only 0.4 to 0.6 of the four highest measured constants, those of Nb₂O₅, SrTa₂O₆, LaLuO₃ and a bismuth borate.", "electronic_dielectric_constant": 4.88, "static_dielectric_constant": 23.2, "mean_born_charges_e": {"Mg": 2.17, "N": -3.17, "O": -2.56, "Sr": 2.68, "Zr": 4.94}}, "notes_on_the_results": {"remarks": ["1 of the 6 melts showed Bragg peaks at first, and ended amorphous only when cooled again, faster."]}, "run_times": ["r²SCAN+rVV10 relaxation, perturbation theory with a field and Allen–Feldman sums in our DFT code, 6 runs (96 to 106 atoms): 529 to 637 s each on 16 vCPUs (AMD EPYC)."]}